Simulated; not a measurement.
{"formula": "La8SiAs5", "space_group": "I-4", "property": "relaxed structure and formation energy", "method": {"name": "r²SCAN+rVV10", "program": "dft"}, "notes": ["A learned potential took the relaxation's first steps, and DFT finished it. No distortion of lower symmetry was looked for, except any that an order of spins or orbitals brings, so the crystal may be unstable against one.", "The hull is built from a list of measured and predicted phases of these elements, in the same method. Most of those were relaxed by a learned potential and then loosely by DFT, which in a few left the potential's cell as it was.", "The states at the Fermi level are averaged over about 0.1 eV.", "A label such as La1 counts that element's sites, in the structure's order.", "Our list of phases has no other structure of this formula, so none was compared."], "values": {"formation_energy_eV_per_atom": -1.424, "energy_above_hull_meV_per_atom": 16, "cohesive_energy_eV_per_atom": 5.28, "band_gap_eV": 0.0, "states_at_fermi_level_per_eV_per_atom": 1.03, "unenhanced_sommerfeld_coefficient_mJ_per_K2_per_mol_of_atoms": 2.43, "density_g_per_cm3": 6.46, "volume_Å3_per_atom": 27.81, "magnetic_order": "none", "dimensions_of_bonding": 3, "is_polar": false, "nearest_neighbours_Å": {"La–Si": 3.02, "La–As": 3.03}, "neighbours": {"La1": "1 Si at 3.02 Å, 5 As at 3.03 to 3.37 Å and 5 La at 3.56 to 4.01 Å", "La2": "5 As at 3.03 to 3.34 Å, 1 Si at 3.33 Å and 5 La at 3.56 to 4.01 Å", "Si": "8 La (4 at 3.02 and 4 at 3.33 Å)", "As1": "8 La (4 at 3.04 and 4 at 3.35 Å)", "As2": "8 La at 3.03 to 3.37 Å"}, "lowest_mixture_of_other_formulas": [{"formula": "LaAs", "space_group": "Fm-3m", "share_of_atoms": 0.714, "formation_energy_eV_per_atom": -1.834, "structure_is_from": "the Materials Project"}, {"formula": "La5Si3", "space_group": "I4/mcm", "share_of_atoms": 0.191, "formation_energy_eV_per_atom": -0.685, "structure_is_from": "the Materials Project"}, {"formula": "La", "share_of_atoms": 0.095}], "energy_above_that_mixture_meV_per_atom": 16}, "structure": {"cell": {"a": 9.199, "c": 9.203}, "sites": [["La", "8g", 0.0659, 0.3167, 0.9428], ["La", "8g", 0.0681, 0.1818, 0.3058], ["Si", "2a", 0, 0, 0], ["As", "2c", 0, 0.5, 0.25], ["As", "8g", 0.1249, 0.2486, 0.6249]], "relaxed_in": "r²SCAN+rVV10", "before_relaxation": {"source": "a calculated one from the Alexandria database", "space_group": "I-4", "cell": {"a": 9.229, "c": 9.23}, "sites": [["La", "8g", 0.0657, 0.3169, 0.9425], ["La", "8g", 0.068, 0.1818, 0.3057], ["Si", "2a", 0, 0, 0], ["As", "2c", 0, 0.5, 0.25], ["As", "8g", 0.1252, 0.2486, 0.6249]]}}, "notes_on_the_results": {"notes": ["Through its 5 As, La1 shares faces with 3 La, edges with 5 La, and corners with 16 La (La–As–La 85 to 160°). Through its 5 As, La2 shares faces with 2 La, edges with 8 La, and corners with 13 La (La–As–La 92 to 161°). That count leaves out Si.", "The formation energy is relative to double hcp La, diamond Si and grey As.", "The relaxed crystal is itself among the listed phases, one from Alexandria.", "Weak moments appear on a coarse mesh of k-points, but not on the finest."], "on_the_method": {"known_error": "On compounds with a large volume per atom in our tests, it missed measured formation enthalpies by 0.06 eV per atom and volumes by 1.7% on average. Its competing phases and elements may have used any of our builds. Put on one zero, their energies agreed within 0.13 meV per atom in nine of ten, but about one magnetic run in fifty ended in another state."}}, "run_times": {"relaxation_and_ground_state": ["The learned potential PET-MAD, first guess at the structure, which DFT may not use (14 atoms): 14 s on 4 vCPUs (AMD EPYC).", "r²SCAN+rVV10 single point, 2 runs (14 atoms): 23 s (108 k-points, light settings) and 38 s (3×3×3 k-mesh, spin-polarised) on 4 vCPUs (AMD EPYC).", "r²SCAN+rVV10 single point, 15 runs (spin-polarised): from 16 s (14 atoms, 108 k-points, light settings) to 77 s (14 atoms, 256 k-points) on 16 vCPUs (AMD EPYC), summing to 7.8 min.", "r²SCAN+rVV10 relaxation, 2 runs (14 atoms, 96 k-points, spin-polarised, 5 steps): 57 to 64 s each on 16 vCPUs (AMD EPYC).", "r²SCAN+rVV10 single point with band energies (14 atoms, 108 k-points, bands at 89 k-points): 29 s on 16 vCPUs (AMD EPYC).", "Together these used 2.8 vCPU-hours."]}}